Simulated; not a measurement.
{"formula": "CaV4O8", "space_group": "Cm", "property": "phonon spectrum", "method": {"name": "harmonic phonons by finite displacements in r²SCAN+U", "program": "Our DFT code for the forces and phonopy 4.13 for the interpolation, with our own scripts for the force constants and sums", "known_error": "In our tests of r²SCAN, 11 of 136 crystals with a measured structure had an imaginary mode, and in 7 crystals whose lowest mode was at 20i to 73i cm⁻¹, VASP's lay within 9 cm⁻¹ of it."}, "notes": ["The force constants are from frozen waves at 14 distinct wavevectors, on a superlattice that is at least 12 Å across.", "The LO–TO splitting is from Born charges and ε∞ found by perturbation theory in our DFT code with PBEsol+U, on the crystal as relaxed in PBEsol+U, with a U of 2.4 eV on V, so the longitudinal modes and the highest frequency are less sure than the rest.", "The optical frequencies at Γ are without the shift of the longitudinal modes.", "The zone's boundary is listed only where a wave doubles the cell.", "The dispersion's lines are in the reciprocal axes of the conventional cell, and run from Γ up to the wave that doubles the primitive cell. A point with * is interpolated, which is least sure for the lowest branches, and can make a real mode imaginary. At ζ = 0 the longitudinal modes have their shift for that direction.", "A negative frequency is an imaginary one.", "Wavevectors q are in the reciprocal axes of the conventional cell.", "The remaining notes are on the crystal's structure and ground state.", "In our tests on oxides, the gap in r²SCAN with a U missed measured ones by 0.5 eV on average, and was about as often too wide as too narrow.", "r²SCAN+U can choose the wrong magnetic order, or give one to a crystal that really has none."], "caution": "Some of these results are doubtful; see the notes after them.", "structure": {"cell": {"a": 13.372, "b": 3.05, "c": 9.627, "beta": 132.2}, "sites": [["Ca", "2a", 0, 0, 0], ["V", "2a", 0.0711, 0, 0.7315], ["V", "2a", 0.2614, 0, 0.4063], ["V", "2a", 0.576, 0, 0.421], ["V", "2a", 0.7708, 0, 0.0886], ["O", "2a", 0.2099, 0, 0.5372], ["O", "2a", 0.2714, 0, 0.9575], ["O", "2a", 0.2433, 0, 0.1955], ["O", "2a", 0.5843, 0, 0.6204], ["O", "2a", 0.5657, 0, 0.8818], ["O", "2a", 0.6105, 0, 0.247], ["O", "2a", 0.8758, 0, 0.529], ["O", "2a", 0.9507, 0, 0.282]], "relaxed_in": "r²SCAN+U (U = 1 eV on V)", "starting_structure": "a calculated one from the Materials Project"}, "values": {"has_imaginary_modes": true, "most_imaginary_frequency_cm-1": -33, "most_imaginary_at": "q = (1, 0, 0)", "highest_frequency_cm-1": 729, "optical_frequencies_at_gamma_cm-1": [106, 128, 141, 153, 156, 157, 182, 204, 226, 272, 295, 300, 303, 313, 342, 358, 364, 391, 395, 398, 407, 424, 429, 435, 453, 456, 474, 475, 516, 524, 538, 576, 615, 627, 685, 710], "highest_longitudinal_frequency_at_gamma_cm-1": 722, "frequencies_at_zone_boundary_cm-1": {"q = (1, 0, 0)": [-33, 87, 93, 98, 126, 141, 153, 173, 180, 185, 200, 222, 258, 291, 299, 304, 315, 350, 359, 375, 377, 389, 406, 406, 421, 436, 447, 449, 456, 477, 490, 535, 538, 557, 600, 610, 682, 698, 711], "q = (1, 0, 1/2)": [54, 71, 99, 102, 122, 123, 142, 164, 177, 185, 202, 222, 271, 295, 300, 309, 312, 332, 344, 375, 389, 389, 402, 406, 421, 424, 462, 468, 473, 478, 497, 519, 526, 538, 594, 612, 680, 710, 729], "q = (0, 0, 1/2)": [58, 67, 90, 99, 114, 131, 155, 158, 176, 181, 184, 230, 273, 285, 299, 310, 311, 351, 357, 365, 390, 390, 401, 419, 427, 428, 453, 461, 475, 477, 505, 528, 538, 575, 590, 620, 633, 692, 709], "q = (1/2, 1/2, 0)": [98, 126, 157, 189, 205, 208, 216, 225, 229, 245, 256, 263, 296, 302, 312, 323, 336, 344, 353, 375, 386, 399, 400, 408, 420, 427, 434, 449, 461, 466, 486, 494, 504, 549, 570, 577, 602, 630, 676], "q = (1/2, 1/2, 1/2)": [99, 123, 150, 190, 200, 209, 216, 220, 232, 252, 256, 275, 294, 297, 317, 322, 330, 342, 356, 376, 387, 393, 398, 408, 419, 434, 442, 448, 456, 462, 480, 495, 511, 548, 569, 580, 598, 631, 677]}, "dispersion_cm-1": {"(ζ, 0, 0)": {"ζ = 0": [0, 0, 0, 106, 129, 141, 155, 156, 157, 182, 205, 226, 274, 295, 300, 306, 316, 351, 358, 364, 391, 395, 398, 422, 429, 432, 436, 453, 473, 475, 497, 523, 538, 541, 581, 615, 673, 698, 714], "ζ = 1/2": [26, 58, 83, 100, 115, 141, 155, 157, 177, 182, 204, 229, 265, 278, 302, 304, 323, 350, 352, 372, 390, 391, 403, 413, 425, 431, 435, 455, 473, 476, 503, 523, 538, 550, 591, 612, 677, 700, 714], "ζ = 1": [-33, 87, 93, 98, 126, 141, 153, 173, 180, 185, 200, 222, 258, 291, 299, 304, 315, 350, 359, 375, 377, 389, 406, 406, 421, 436, 447, 449, 456, 477, 490, 535, 538, 557, 600, 610, 682, 698, 711]}, "(0, ζ, 0)": {"ζ = 0": [0, 0, 0, 113, 128, 141, 153, 157, 168, 186, 204, 226, 271, 295, 303, 313, 318, 342, 364, 381, 395, 398, 407, 411, 424, 429, 435, 456, 456, 474, 513, 516, 524, 574, 576, 615, 627, 685, 710], "ζ = 1/2": [98, 122, 146, 194, 200, 210, 218, 228, 230, 252, 257, 267, 291, 296, 314, 325, 329, 340, 360, 376, 388, 397, 401, 409, 422, 423, 433, 452, 457, 465, 490, 490, 509, 547, 570, 577, 602, 630, 676], "ζ = 1": [-33, 87, 93, 98, 126, 141, 153, 173, 180, 185, 200, 222, 258, 291, 299, 304, 315, 350, 359, 375, 377, 389, 406, 406, 421, 436, 447, 449, 456, 477, 490, 535, 538, 557, 600, 610, 682, 698, 711]}, "(0, 0, ζ)": {"ζ = 0": [0, 0, 0, 106, 128, 141, 154, 156, 157, 182, 207, 226, 272, 295, 300, 312, 315, 353, 358, 365, 391, 396, 398, 419, 429, 435, 453, 455, 462, 475, 508, 522, 538, 576, 583, 616, 631, 692, 711], "ζ = 1/4*": [35, 40, 71, 100, 123, 136, 143, 157, 168, 183, 206, 229, 267, 287, 305, 306, 317, 355, 357, 364, 392, 393, 398, 416, 428, 429, 453, 460, 470, 475, 506, 525, 538, 577, 587, 617, 632, 692, 711], "ζ = 1/2": [58, 67, 90, 99, 114, 131, 155, 158, 176, 181, 184, 230, 273, 285, 299, 310, 311, 351, 357, 365, 390, 390, 401, 419, 427, 428, 453, 461, 475, 477, 505, 528, 538, 575, 590, 620, 633, 692, 709]}}, "density_of_states": {"bin_width_cm-1": 40, "percent_of_modes": [0, 1, 4, 6, 8, 8, 6, 8, 8, 10, 10, 8, 6, 5, 4, 4, 2, 3, 0], "percent_imaginary": "<0.1"}, "mean_frequency_cm-1": null, "zero_point_energy_meV_per_atom": null, "vibrational_entropy_J_per_K_mol_atoms": null, "isochoric_heat_capacity_J_per_K_mol_atoms": null}, "ground_state": {"method": "r²SCAN+U", "program": "our DFT code", "energy_above_hull_meV_per_atom": 99, "magnetic_order": "antiferromagnetic", "kind_of_order_is_decided_in_this_method": false}, "notes_on_the_results": {"notes": ["There are imaginary modes at 1 of the 14 wavevectors that were calculated. The lowest calculated mode is 33i cm⁻¹ at the zone-boundary point q = (1, 0, 0). It has 44% of its kinetic energy on V, 32% on O and 24% on Ca. So the crystal would distort at 0 K, unless zero-point motion prevents it. Heat can make such a structure stable, which harmonic phonons can't show.", "The sums over the modes don't count as values, since they need every mode to be real. With every imaginary mode taken as a real one of the same size, the sums over the zone give a mean frequency of 364 cm⁻¹, a zero-point energy of 67.6 meV per atom, and at 298 K an entropy of 17.3 and a heat capacity of 19.1 J/(K·mol of atoms).", "The forces are those of its calculated antiferromagnetic order at 0 K.", "The remaining notes are on the crystal's structure and ground state.", "The crystal's relaxation moved far from the starting structure."]}, "run_times": {"this_property": ["Our DFT code, r²SCAN+U single point, 209 runs (spin-polarised): from 44 s (26 atoms, 240 k-points) to 9.8 min (52 atoms, 120 k-points) on 16 vCPUs, summing to 14 h.", "Our DFT code, r²SCAN+U single point, 248 runs (104 atoms, 60 k-points, spin-polarised): 4.1 to 20 min each on 32 vCPUs (Intel Xeon), summing to 35 h.", "Our DFT code, PBEsol+U single point, 2 runs (26 atoms, 48 k-points, spin-polarised): 28 to 32 s each on 4 vCPUs (AMD EPYC).", "Our DFT code, PBEsol+U single point, 2 runs (26 atoms, spin-polarised): 43 s (144 k-points) and 49 s (160 k-points) on 16 vCPUs (AMD EPYC).", "Our DFT code, PBEsol+U search for the lowest filling of the orbitals (26 atoms, 12 k-points, spin-polarised, light settings): 81 s on 4 vCPUs (AMD EPYC).", "Our DFT code, PBEsol+U relaxation (26 atoms, 80 k-points, spin-polarised, 10 steps): 62 s on 16 vCPUs (AMD EPYC).", "Our DFT code, PBEsol+U single point with band energies, 2 runs (26 atoms, 144 k-points, spin-polarised): 39 s (bands at 30 k-points) and 84 s (bands at 115 k-points) on 16 vCPUs (AMD EPYC).", "Our DFT code, PBEsol+U DFPT permittivity and Born charges with their ground state (26 atoms, 144 k-points, further k-points of its own for the field's response, spin-polarised): 5.6 min on 16 vCPUs (Intel Xeon).", "phonopy, phonon spectrum and thermal properties from given force constants (13 atoms): 7 s on 4 vCPUs (AMD EPYC).", "phonopy, phonon density of states from given force constants (13 atoms): 5 s on 4 vCPUs (AMD EPYC).", "phonopy, phonon dispersion from given force constants (13 atoms): 2 s on 4 vCPUs (AMD EPYC).", "Together these used 1350 vCPU-hours."]}}